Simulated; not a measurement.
{"formula": "W5Ge3", "space_group": "I4/mcm", "property": "phonon spectrum", "method": {"name": "harmonic phonons by finite displacements in r²SCAN", "program": "The DFT code for the forces and phonopy 4.13 for the interpolation, with our own scripts for the force constants and sums", "known_error": "In our tests on crystals that r²SCAN makes metals without moments, the entropy at 298 K was typically 2% from the measured one and at worst 13% too low (13 crystals), the highest optical frequency at Γ, without any longitudinal shift, typically 4% and at worst 14% (14), and the zone's boundary wasn't tested."}, "notes": ["The force constants are from frozen waves at 4 distinct wavevectors, on a superlattice that is at least 10 Å across.", "The electrons are smeared by 0.15 eV, which weakens any anomaly that comes from the Fermi surface.", "The sums over the modes are given whether or not the crystal survives to each temperature, and leave out anharmonicity, thermal expansion and the electrons' part.", "The k-points can move a metal's low modes far: in our tests a denser mesh raised one by half in one metal, and made a large imaginary one real in another.", "An instability that the Fermi surface causes between the calculated wavevectors could be missed, as could a weak one to a uniform strain.", "The Debye temperature is that of a Debye spectrum with the same mean frequency, and can lie far from the usual one, which rests on the sound waves.", "The dispersion's lines are in the reciprocal axes of the conventional cell, and run from Γ up to the wave that doubles the primitive cell. A point with * is interpolated, which is least sure for the lowest branches, and can make a real mode imaginary.", "Wavevectors q are in the reciprocal axes of the conventional cell. After ≡ comes the shortest equivalent one.", "The values leave out spin–orbit coupling."], "caution": "The crystal's structure or ground state is in some doubt; see the notes after the results.", "structure": {"cell": {"a": 9.822, "c": 5.012}, "sites": [["W", "4b", 0, 0.5, 0.25], ["W", "16k", 0.075, 0.2303, 0], ["Ge", "4a", 0, 0, 0.25], ["Ge", "8h", 0.1695, 0.6695, 0]], "relaxed_in": "r²SCAN", "starting_structure": "a calculated one from the Materials Project"}, "values": {"has_imaginary_modes": false, "highest_frequency_cm-1": 317, "optical_frequencies_at_gamma_cm-1": [78, 78, 81, 81, 84, 84, 96, 100, 102, 102, 110, 110, 110, 112, 114, 119, 119, 126, 134, 134, 138, 140, 141, 148, 149, 150, 152, 154, 154, 187, 187, 214, 214, 226, 240, 240, 247, 259, 259, 261, 279, 279, 279, 281, 317], "frequencies_at_zone_boundary_cm-1": {"q = (1/2, 1/2, 0)": [46, 52, 54, 58, 81, 87, 90, 92, 94, 96, 98, 99, 106, 106, 108, 108, 112, 115, 117, 120, 122, 123, 124, 126, 136, 141, 143, 150, 150, 153, 157, 161, 180, 191, 211, 213, 221, 231, 240, 254, 256, 256, 261, 271, 277, 284, 285, 315], "q = (0, 0, 1) ≡ (1, 0, 0)": [56, 68, 71, 71, 80, 80, 84, 84, 86, 95, 95, 95, 97, 97, 99, 102, 102, 118, 121, 121, 121, 131, 132, 132, 132, 143, 145, 154, 154, 154, 157, 164, 180, 180, 214, 214, 219, 235, 235, 253, 253, 256, 263, 267, 285, 285, 287, 313], "q = (1/2, 0, 1/2)": [71, 71, 74, 74, 80, 80, 83, 83, 93, 93, 96, 96, 98, 98, 104, 104, 111, 111, 114, 114, 122, 122, 133, 133, 137, 137, 146, 146, 170, 170, 188, 188, 204, 204, 226, 226, 227, 227, 250, 250, 254, 254, 262, 262, 276, 276, 281, 281]}, "dispersion_cm-1": {"(ζ, 0, 0)": {"ζ = 0": [0, 0, 0, 78, 78, 81, 81, 84, 84, 96, 100, 102, 102, 110, 110, 110, 112, 114, 119, 119, 126, 134, 134, 138, 140, 141, 148, 149, 150, 152, 154, 154, 187, 187, 214, 214, 226, 240, 240, 247, 259, 259, 261, 279, 279, 279, 281, 317], "ζ = 1/2*": [38, 43, 73, 77, 78, 80, 85, 87, 87, 95, 96, 98, 102, 103, 103, 105, 107, 113, 114, 120, 125, 128, 132, 136, 138, 139, 148, 149, 152, 152, 155, 161, 184, 187, 213, 213, 221, 236, 238, 251, 253, 260, 263, 270, 280, 283, 285, 315], "ζ = 1": [56, 68, 71, 71, 80, 80, 84, 84, 86, 95, 95, 95, 97, 97, 99, 102, 102, 118, 121, 121, 121, 131, 132, 132, 132, 143, 145, 154, 154, 154, 157, 164, 180, 180, 214, 214, 219, 235, 235, 253, 253, 256, 263, 267, 285, 285, 287, 313]}, "(ζ, ζ, 0)": {"ζ = 0": [0, 0, 0, 78, 78, 81, 81, 84, 84, 96, 100, 102, 102, 110, 110, 110, 112, 114, 119, 119, 126, 134, 134, 138, 140, 141, 148, 149, 150, 152, 154, 154, 187, 187, 214, 214, 226, 240, 240, 247, 259, 259, 261, 279, 279, 279, 281, 317], "ζ = 1/4*": [27, 27, 60, 71, 73, 82, 84, 85, 93, 95, 101, 101, 102, 104, 108, 109, 110, 110, 119, 122, 127, 131, 132, 137, 139, 140, 143, 149, 152, 152, 152, 159, 184, 189, 213, 214, 223, 236, 240, 249, 258, 259, 261, 274, 278, 283, 283, 316], "ζ = 1/2": [46, 52, 54, 58, 81, 87, 90, 92, 94, 96, 98, 99, 106, 106, 108, 108, 112, 115, 117, 120, 122, 123, 124, 126, 136, 141, 143, 150, 150, 153, 157, 161, 180, 191, 211, 213, 221, 231, 240, 254, 256, 256, 261, 271, 277, 284, 285, 315]}, "(0, 0, ζ)": {"ζ = 0": [0, 0, 0, 78, 78, 81, 81, 84, 84, 96, 100, 102, 102, 110, 110, 110, 112, 114, 119, 119, 126, 134, 134, 138, 140, 141, 148, 149, 150, 152, 154, 154, 187, 187, 214, 214, 226, 240, 240, 247, 259, 259, 261, 279, 279, 279, 281, 317], "ζ = 1/2*": [62, 62, 79, 79, 80, 80, 81, 82, 88, 88, 92, 92, 101, 102, 102, 107, 107, 110, 110, 128, 128, 130, 134, 134, 140, 140, 141, 146, 165, 173, 189, 189, 203, 206, 225, 225, 228, 228, 249, 249, 254, 257, 257, 268, 272, 280, 281, 281], "ζ = 1": [56, 68, 71, 71, 80, 80, 84, 84, 86, 95, 95, 95, 97, 97, 99, 102, 102, 118, 121, 121, 121, 131, 132, 132, 132, 143, 145, 154, 154, 154, 157, 164, 180, 180, 214, 214, 219, 235, 235, 253, 253, 256, 263, 267, 285, 285, 287, 313]}}, "density_of_states": {"bin_width_cm-1": 20, "percent_of_modes": [0, 0, 2, 7, 15, 16, 13, 7, 4, 5, 4, 7, 6, 7, 5, 1]}, "mean_frequency_cm-1": 157, "mean_frequency_by_element_cm-1": {"W": 125, "Ge": 210}, "debye_temperature_of_the_mean_frequency_K": 302, "widest_gap_cm-1": 0, "zero_point_energy_meV_per_atom": 29.2, "vibrational_free_energy_meV_per_atom": {"50 K": 29, "100 K": 25, "200 K": 4, "298 K": -27, "600 K": -167, "1000 K": -411}, "vibrational_entropy_J_per_K_mol_atoms": {"50 K": 3.8, "100 K": 12.4, "200 K": 26.0, "298 K": 35.2, "600 K": 52.1, "1000 K": 64.7}, "isochoric_heat_capacity_J_per_K_mol_atoms": {"50 K": 8.2, "100 K": 16.6, "200 K": 22.1, "298 K": 23.6, "600 K": 24.6, "1000 K": 24.8}, "isochoric_specific_heat_at_298_K_J_per_g_K": 0.166, "mean_on_site_force_constant_N_per_m": {"W": 198, "Ge": 209}, "rms_displacement_along_one_axis_at_298_K_Å": {"W": 0.063, "Ge": 0.067}, "rms_displacement_along_one_axis_at_0_K_Å": {"W": 0.029, "Ge": 0.036}, "rms_displacement_by_axis_at_298_K_Å": {"W": {"c": 0.067, "perpendicular to c": 0.061}, "Ge": {"c": 0.078, "perpendicular to c": 0.061}}}, "ground_state": {"method": "r²SCAN", "program": "dft", "energy_above_hull_meV_per_atom": 225, "magnetic_order": "none"}, "notes_on_the_results": {"notes": ["The zone's boundary is listed only where a wave doubles the cell. The softest mode there has 84% of its kinetic energy on W and 16% on Ge, and moves the atoms mostly along c. Ge moves furthest.", "The spectrum has no gap wider than 6 cm⁻¹.", "The remaining notes are on the crystal's structure and ground state.", "Learned potentials relaxed some other structures of this formula and put them higher, and DFT didn't calculate them, so one may still be lower."]}, "run_times": {"this_property": ["r²SCAN single point (16 atoms, 192 k-points): 19 s on 4 vCPUs (AMD EPYC).", "r²SCAN single point, 33 runs: from 16 s (16 atoms, 192 k-points) to 83 s (32 atoms, 96 k-points) on 16 vCPUs, summing to 32 min.", "phonopy, phonon spectrum and thermal properties from given force constants (16 atoms): 2 s on 4 vCPUs (AMD EPYC).", "phonopy, phonon density of states from given force constants (16 atoms): 2 s on 4 vCPUs (AMD EPYC).", "phonopy, phonon dispersion from given force constants (16 atoms): 2 s on 4 vCPUs (AMD EPYC).", "Together these used 8.5 vCPU-hours."]}}